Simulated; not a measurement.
{"formula": "Mo2(PO4)3", "space_group": "P1", "property": "band gap", "method": {"name": "HSE06, without phonons or spin–orbit coupling", "program": "dft", "known_error": "In our one test on a magnet of a 4d or 5d metal HSE06's gap was about 2 eV wider than the measured one, and in 44 magnetic insulators of 3d metals it missed by 0.7 eV on average."}, "notes": ["An atomic sphere holds only a third to three quarters of a 4d or 5d ion's spin.", "Coordinates of k are in the reciprocal axes of the conventional cell.", "The remaining notes are on the crystal's structure and ground state.", "The gap in r²SCAN+U may be too narrow, but a U on Mo or W can also open a gap in a crystal that is really a metal.", "r²SCAN+U can choose the wrong magnetic order, or give one to a crystal that really has none."], "caution": "Some of these results are doubtful; see the notes after them.", "structure": {"cell": {"a": 8.642, "b": 8.667, "c": 8.885, "alpha": 60.79, "beta": 89.84, "gamma": 59.97}, "sites": [["Mo", "1a", 0, 0, 0], ["Mo", "1a", 0.2064, 0.5708, 0.6446], ["Mo", "1a", 0.4997, 0.9951, 0.5023], ["Mo", "1a", 0.7067, 0.5722, 0.1505], ["P", "1a", 0.1041, 0.5014, 0.3269], ["P", "1a", 0.3198, 0.7801, 0.8282], ["P", "1a", 0.3871, 0.7883, 0.3208], ["P", "1a", 0.6062, 0.0656, 0.8249], ["P", "1a", 0.8201, 0.0717, 0.3267], ["P", "1a", 0.885, 0.5022, 0.82], ["O", "1a", 0.0629, 0.5006, 0.809], ["O", "1a", 0.0647, 0.7152, 0.1586], ["O", "1a", 0.1035, 0.5133, 0.4934], ["O", "1a", 0.129, 0.9249, 0.8412], ["O", "1a", 0.2353, 0.9173, 0.1399], ["O", "1a", 0.2888, 0.3204, 0.3484], ["O", "1a", 0.3024, 0.6294, 0.7975], ["O", "1a", 0.3514, 0.9284, 0.6674], ["O", "1a", 0.342, 0.6522, 0.4769], ["O", "1a", 0.3897, 0.9496, 0.3456], ["O", "1a", 0.4197, 0.2834, 0.7715], ["O", "1a", 0.478, 0.6399, 1.0067], ["O", "1a", 0.5758, 0.6332, 0.3167], ["O", "1a", 0.6026, 0.0382, 0.6691], ["O", "1a", 0.6152, 0.8909, 0.9972], ["O", "1a", 0.6477, 0.0655, 0.3449], ["O", "1a", 0.7226, 0.6749, 0.6447], ["O", "1a", 0.7673, 0.0868, 0.85], ["O", "1a", 0.7983, 0.2564, 0.3231], ["O", "1a", 0.859, 0.0737, 0.1586], ["O", "1a", 0.8385, 0.5092, 0.9817], ["O", "1a", 0.9364, 0.2827, 0.8582], ["O", "1a", 0.9421, 0.4864, 0.2912], ["O", "1a", 0.9923, 0.8607, 0.4997]], "relaxed_in": "r²SCAN+U (U = 2.7 eV on Mo)", "starting_structure": "a calculated one from the Materials Project"}, "values": {"band_gap_eV": 1.16, "gap_type": "direct", "valence_top_at": "zone-boundary point k = (0, 0.5, 0)", "conduction_bottom_at": "zone-boundary point k = (0, 0.5, 0)", "least_direct_gap_eV": 1.16, "sizes_of_the_largest_moments_within_atomic_spheres_μB": {"Mo": 1.09}}, "ground_state": {"method": "r²SCAN+U", "program": "dft", "energy_above_hull_meV_per_atom": 16, "band_gap_eV": 0.89, "magnetic_order": "ferromagnetic"}, "notes_on_the_results": {"notes": ["Both edges belong to the majority spin.", "HSE06 can hold up moments and open a false gap in a compound of a 4d or 5d metal that is really a metal, as many ruthenates and molybdates are.", "The remaining notes are on the crystal's structure and ground state.", "Another structure of this formula, one from the Materials Project in space group P2_1/c, lies 16 meV per atom below the crystal."]}, "run_times": {"this_property": ["HSE06 single point with band energies, 2 runs (34 atoms, 3×3×3 k-mesh, bands at 7 k-points, spin-polarised): 2.1 to 2.5 min each on 32 vCPUs (AMD EPYC).", "PBEsol+U single point, 2 runs (34 atoms, 8 k-points, spin-polarised): 28 to 33 s each on 4 vCPUs.", "PBEsol+U search for the lowest filling of the orbitals (34 atoms, 8 k-points, spin-polarised, light settings): 10 min on 4 vCPUs (Intel Xeon).", "Together these used 3.2 vCPU-hours."]}}